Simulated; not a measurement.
{"formula": "V2GaC", "space_group": "P6_3/mmc", "property": "dilute substitutional solute", "of": {"solute": "Al"}, "method": {"name": "r²SCAN supercell, relaxed in a fixed cell and corrected for its strain", "program": "dft", "known_error": "In pure non-magnetic metals, plain r²SCAN missed 22 measured heats of solution by 0.13 eV on average and up to 0.5, 32 changes of volume by 0.6 Å³ and up to 3.8, with transition metals' the worst, and 18 bindings with a vacancy by 0.07 eV and up to 0.2, and all three heats at saturation were 0.3 to 0.7 eV too high; no compound was checked."}, "notes": ["One atom of Al took the place of one of Ga or V or C in a supercell of 96 atoms that repeats every 10.1 Å, and the atoms were relaxed in the fixed cell. Each of three unlike sites was calculated."], "structure": {"cell": {"a": 2.916, "c": 12.786}, "sites": [["V", "4f", "1/3", "2/3", 0.586], ["Ga", "2c", "1/3", "2/3", 0.25], ["C", "2a", 0, 0, 0]], "relaxed_in": "r²SCAN", "starting_structure": "a calculated one from the Materials Project"}, "values": {"replaces": "Ga", "heat_of_solution_from_its_element_eV": -0.64, "chemical_potential_of_the_replaced_atom_for_that_heat_from_its_element_eV": -0.66, "heat_of_solution_at_saturation_eV": 0.04, "change_of_volume_Å3_per_solute_atom": -0.2}, "ground_state": {"method": "r²SCAN", "program": "dft", "energy_above_hull_meV_per_atom": 0, "magnetic_order": "none"}, "notes_on_the_results": {"notes": ["Its heat of solution on Ga is −0.64 eV, counted from fcc Al (space group Fm-3m), so dissolving it gives off heat. That is for the growth of the host that favours the solute most, with a chemical potential, counted from the element at 0 K, of −0.66 eV for Ga, in equilibrium with solid V₂C from the Materials Project. The heat would be 0.44 eV on V and 4.46 eV on C, in the growth that favours each. So those differences needn't be site preferences. The Al prefers the site of Ga to that of V by 2.00 eV where the host is grown poorest in Ga, the site of Ga to that of V by 0.42 eV where it is poorest in V, and the site of Ga to that of V by 1.55 eV where it is poorest in C. At saturation the heat on Ga is 0.04 eV, with chemical potentials, counted from the elements at 0 K, of −0.16 eV for Al and −0.15 eV for Ga, in equilibrium with solid V₂AlC from the Materials Project. The higher the heat at saturation, the less dissolves.", "With the Al on Ga, relaxing moves the nearest atoms: 6 V by 0.01 Å outwards; 6 Ga by 0.02 Å inwards. The Al stays on the site, and as nearest neighbours has 6 V at 2.70 Å and 6 Ga at 2.89 Å. By the cell's stress and the host's bulk modulus, each atom of Al would hardly change the crystal's volume, by −0.2 Å³. This state has no moments, and no run started with one on the solute.", "On V the Al would change the volume by +1.0 Å³, and has 3 C at 2.06 Å. On C it would change the volume by +12.3 Å³, and has 6 V at 2.26 Å.", "No site between the atoms was calculated. Each cell was relaxed again after the Al had been pushed 0.3 Å off its place, so that no symmetry could hold it. That gained no more than 0.02 eV. A lower form may still have been missed. Zero-point motion and the entropy of vibrations are left out."]}, "run_times": {"this_property": ["Choice of a supercell: 3 s on 16 vCPUs (AMD EPYC).", "r²SCAN single point (8 atoms, 2,160 k-points): 11 s on 4 vCPUs (Intel Xeon 6975P-C).", "r²SCAN single point, 2 runs (8 atoms, 2,160 k-points): 15 to 16 s each on 4 vCPUs (AMD EPYC).", "r²SCAN single point, 6 runs (96 atoms): from 68 s (3×3×3 k-mesh, spin-polarised) to 2.9 min (180 k-points) on 16 vCPUs (AMD EPYC), summing to 12 min.", "r²SCAN relaxation in a fixed cell, 9 runs (96 atoms, 3×3×3 k-mesh): from 40 s (4 steps) to 3.3 min (5 steps) on 16 vCPUs (AMD EPYC), summing to 16 min.", "Together these used 7.6 vCPU-hours.", "Its runs, timed or not, include those on the perfect crystal, but not any shared ones behind its elements' energies and its competing phases."]}}